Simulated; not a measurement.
{"step": "O2* → 2 O*", "face": "C54-TiSi₂(131)", "about": "Part of a network of reactions for the thermal atomic layer deposition of TiSi2 on itself. The slab was cut from the crystal at rev-vdW-DF2's lattice (a = 4.805, b = 8.267, c = 8.541 Å), and is 7.5 Å thick, with its lowest 50% of atoms held and Si and Ti outermost. In rev-vdW-DF2 its surface energy is 10% above that of the lowest face that was tried, (111), at chemical potentials midway between those of the film's equilibria with its two neighbouring solids. In rev-vdW-DF2's tests of this slab with Cl, CO and an adatom, a finer k-mesh than the energies' moved an energy of adsorption by up to 0.01 eV (0.8%), a wider cell (where the site was the same) by 0.008 eV (0.5%), and more held layers by 0.01 eV (0.7%), where the percentages are of those energies' mean size. By rev-vdW-DF2's static energies this ending would take up more Si even at the film's Si-poor limit, so a lone fragment here binds to a face that would probably be partly covered. The film is taken to be this form of the crystal, though it may grow in another, or be amorphous.", "method": "Plane-wave PAW DFT in our DFT code. rev-vdW-DF2 made the structures and vibrations, from starts that learned potentials proposed, and r²SCAN+rVV10, optB88-vdW and RPBE are single points on those structures. optB88-vdW is close kin to rev-vdW-DF2, so their agreement shows little, and RPBE has no dispersion, so it binds large fragments too weakly. A star marks what is adsorbed. Each fragment is alone in its cell on a clean face, where a film that grows is crowded and rough. Energies are electronic, with no zero-point energy unless they say so. The slab is Ti24Si48, with its lowest 36 atoms held, in a cell of 1.11 nm² by 22.5 Å, with a dipole correction. Its k-mesh is 2×2 shifted for structures and 3×3 shifted for energies, which are extrapolated from a Gaussian smearing of 0.2 eV. Each energy had a search for lower electronic states. rev-vdW-DF2's also tested for a magnet, and the other methods have spin only where it found one. Wavenumbers are with the slab held still, so by the reduced mass the stretch of a bond to one of its atoms is too low, by up to about half where that atom is much the lighter. Reactants and products are each at their lowest found, and apart, from runs that aren't among those timed here. For a metal complex that any cycle doses, a whole silane, H2, O2, O3 and N2O, that is only among the forms in which it lands from the gas. Free molecules and solids were relaxed in rev-vdW-DF2 too, in cells and meshes of their own, and each method has one cutoff for them and the slab. Atoms count as bonded within 1.22 times the sum of their covalent radii plus 0.1 Å, and hollows of different stacking aren't told apart.", "search": "The learned potential PET-MAD began 18 scans and 40 guesses with the bonds half made, and refined the lowest, which it also tried at 24 other places. Another learned potential climbed from 32 copies of the lowest tops. DFT tried 2 of the lowest paths, and a lower one may exist. Moves between sites and conformers are taken to be faster than the step. One calculator jumped between all these structures, which is the likely cause of any warning on its trajectory's energy.", "known_errors": ["Against 15 barriers of small molecules on Ru, Rh, Ir and NiAl, derived from measurements (three are those of functionals that match molecular beams, one of them RPBE), the mean absolute error was 0.41 eV (46% of the mean size) in rev-vdW-DF2, 0.50 (55%) in r²SCAN+rVV10, 0.35 (39%) in optB88-vdW and 0.16 (18%) in RPBE. On average rev-vdW-DF2 put the 7 from the gas 0.56 eV (77%) too low, the 5 splittings on the surface 0.29 eV (31%) too low and the 3 recombinations 0.28 eV (22%) too high. In rev-vdW-DF2, 29 differences between them of over 0.2 eV (0.87 on average) were 58% off, and 86% had the right sign. So rev-vdW-DF2 missed our pass mark (0.2 eV and 25%, with differences under 50% off and 85% right in sign). RPBE met it. Trends between faces are barely tested. No measured case had a halogen, a precursor or a large ligand, or was on Mo or a silicide.", "A random 162 steps were searched again on PET-MAD alone, about three times as hard and from another seed. In rev-vdW-DF2 its top was over 0.1 eV lower (about 14% of a typical barrier) in 24, and that much higher in 11. Only 10 of the lower ones were converged saddles that lead to the products, and those were at most 0.5 eV lower.", "As a test of the program alone, VASP made r²SCAN+rVV10 single points on the same structures for 1099 steps of smaller fragments without spin. Its barriers differed from our DFT code's by a mean 0.004 eV (0.6% of their mean size), and by at most 0.03."], "outcome": "On the lowest proposed path DFT found no saddle, and its start relaxed straight to the products. The top is no stationary point: DFT relaxed it with its reacting coordinates held where PET-MAD's path was highest, and with springs on any other bond within the adsorbate that was about to part.", "top_above_the_reactants_eV": {"rev-vdW-DF2": -0.03, "r²SCAN+rVV10": 0.14, "optB88-vdW": -0.06, "RPBE": 0.09, "range": "0.20 eV, of values near zero (0.20 eV without RPBE)"}, "top_above_the_free_molecule_eV": {"rev-vdW-DF2": -3.23, "r²SCAN+rVV10": -2.98, "optB88-vdW": -3.34, "RPBE": -2.41, "range": "0.93 eV, 31% of their mean size (0.36 eV without RPBE)", "signs": "agree"}, "reaction_energy_eV": {"rev-vdW-DF2": -5.47, "r²SCAN+rVV10": -5.82, "optB88-vdW": -5.53, "RPBE": -5.19, "range": "0.63 eV, 11% of their mean size (0.35 eV without RPBE)", "signs": "agree"}, "rates": {"about": "By transition-state theory, at kT/h over the highest in free energy of the top and the two sides, with no tunnelling, diffusion or count of equivalent paths. Where two fragments meet, a constant is per site, and is to be multiplied by both coverages. The adsorbate's atoms vibrate harmonically on a rigid slab, with imaginary modes and those under 50 cm⁻¹ raised to that, which understates the entropy of what is loosely bound.", "°C": [200, 300, 400], "forward": {"rev-vdW-DF2_zero_point_change_to_the_top_eV": -0.05, "rev-vdW-DF2_prefactor_over_the_top_at_300_°C_per_s": "2.4e+13", "log10_rate_constant_per_s": {"rev-vdW-DF2": [13.0, 13.1, 13.1], "r²SCAN+rVV10": [12.3, 12.6, 12.7], "optB88-vdW": [13.0, 13.1, 13.1], "RPBE": [12.9, 13.0, 13.1], "range": [0.7, 0.5, 0.4], "range_without_RPBE": [0.7, 0.5, 0.4]}}, "backward": {"rev-vdW-DF2_zero_point_change_to_the_top_eV": -0.06, "rev-vdW-DF2_prefactor_over_the_top_at_300_°C_per_s": "7.7e+13", "log10_rate_constant_per_s": {"rev-vdW-DF2": [-44.6, -34.4, -27.2], "r²SCAN+rVV10": [-49.1, -38.0, -30.2], "optB88-vdW": [-45.3, -34.9, -27.6], "RPBE": [-41.8, -32.0, -25.1], "range": [7.3, 6.0, 5.1], "range_without_RPBE": [4.5, 3.6, 3.0]}}, "from_the_gas": {"about": "Of an ideal gas that is trapped at every collision, and then either leaves or takes this step, on 15 sites a nm².", "collisions_per_site_and_s_at_10_Pa": [14000.0, 13000.0, 12000.0], "log10_chance_per_collision": {"rev-vdW-DF2": [0.0, 0.0, 0.0], "r²SCAN+rVV10": [0.0, 0.0, 0.0], "optB88-vdW": [0.0, 0.0, 0.0], "RPBE": [0.0, 0.0, 0.0], "range": [0.0, 0.0, 0.0], "range_without_RPBE": [0.0, 0.0, 0.0]}}}, "in_rev-vdW-DF2": {"apart": {"O2*": "O to 1 Ti; O to 1 Si", "O*": "O to 1 Si and 2 Ti"}, "along_the_path": {"top": {"eV_against_the_top_on_the_structures_mesh": 0.0, "parting_O1–O2_Å": 1.66, "bonded": "O to 1 Ti; O to 2 Ti"}, "after": {"eV_against_the_top_on_the_structures_mesh": -4.23, "parting_O1–O2_Å": 3.24, "bonded": "O to 1 Si and 1 Ti; O to 1 Si and 2 Ti"}}, "at_the_top": {"bonds_to_the_slab_Å": {"O1–Ti(s)": [1.79], "O2–Ti(s)": [1.95, 2.15]}, "bader_charge_e": -1.31, "bader_charges_e": {"O1": -0.59, "O2": -0.72}, "work_function_eV": {"clean": 4.38, "with_it": 5.0}, "d_band_centre_of_the_bonded_atoms_when_clean_eV": 1.09, "largest_move_of_a_slab_atom_Å": 0.26, "wavenumbers_cm-1": "562i 69 134 219 420 648", "structure_Å": "O1 0.00 0.00 1.78; O2 -0.39 -1.49 1.16; Ti(s) -0.46 0.37 0.09; Ti(s) 0.42 -2.32 -0.40"}}, "notes": ["Another path has a saddle in rev-vdW-DF2, at +0.11 eV from this top.", "In rev-vdW-DF2, optB88-vdW the top lies below the reactants or the products, so the barrier is only the rise to the higher of those."], "doubts": ["Some of these results are doubtful; see the notes after them."], "notes_on_the_results": {"doubts": ["On PET-MAD the molecule broke as it landed in 23 of 40 tries, so it probably also has a faster way to split than this one."]}, "run_times": ["a search for a fragment's poses with the learned potential PET-MAD (74 atoms): 506 s on 16 vCPUs (Intel Xeon).", "a search for a step's saddles with the learned potential PET-MAD (74 atoms): 1,162 s on 16 vCPUs (Intel Xeon).", "rev-vdW-DF2 search for a saddle and its ends in our DFT code, with the learned potential PET-MAD choosing the steps, 2 runs (74 atoms): 626 to 1,394 s each on 16 vCPUs (AMD EPYC).", "rev-vdW-DF2 relaxation of a slab in our DFT code (72 atoms): 31 s on 16 vCPUs (AMD EPYC).", "rev-vdW-DF2 single point on a slab in our DFT code, with a search for lower electronic states, 3 runs (72 to 74 atoms): 17 to 368 s each on 16 vCPUs (AMD EPYC, Intel Xeon).", "r²SCAN+rVV10 single point on a slab in our DFT code, with a search for lower electronic states, 2 runs (72 to 74 atoms): 92 to 97 s each on 16 vCPUs (AMD EPYC).", "optB88-vdW single point on a slab in our DFT code, with a search for lower electronic states, 2 runs (72 to 74 atoms): 35 to 41 s each on 16 vCPUs (AMD EPYC).", "RPBE single point on a slab in our DFT code, with a search for lower electronic states, 2 runs (72 to 74 atoms): 38 to 46 s each on 16 vCPUs (Intel Xeon).", "searches for saddles and their ends with a learned potential, and not DFT (74 atoms): 34 s on one shared H100.", "rev-vdW-DF2 force constants of an adsorbate by finite differences in our DFT code (74 atoms): 143 s on 16 vCPUs (Intel Xeon)."]}